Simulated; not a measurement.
{"formula": "Ca3AgZn2", "space_group": "P4/mmm", "property": "Bader charges", "method": {"name": "r²SCAN, with Bader's analysis of the density", "program": "our DFT code", "known_error": "In our tests on over 100 crystals, our DFT code's and VASP's mean charges of an element differed by 0.01 e in the median, and by about 0.3 e at most, in perchlorates, where our DFT code's match a calculation with all the electrons."}, "notes": ["A Bader charge is not an oxidation state: in a salt it's usually smaller, and in an alloy it also counts how the atoms share the space.", "Our own script averages the atoms' charges, and gives any maximum of the density on a bond between two like atoms of a non-metal or metalloid to those atoms.", "Electrons between the atoms, as in an electride, count as an atom's unless the density has a maximum there."], "values": {"mean_charges_e": {"Ca": 1.3, "Ag": -1.32, "Zn": -1.3}, "mean_basin_volumes_Å3": {"Ca": 15.3, "Ag": 35.2, "Zn": 33.2}}, "structure": {"cell": {"a": 3.662, "c": 11.009}, "sites": [["Ca", "1a", 0, 0, 0], ["Ca", "2g", 0, 0, 0.3296], ["Ag", "1d", 0.5, 0.5, 0.5], ["Zn", "2h", 0.5, 0.5, 0.1637]], "relaxed_in": "r²SCAN", "starting_structure": "a calculated one from the Alexandria database"}, "ground_state": {"method": "r²SCAN", "program": "our DFT code", "energy_above_hull_meV_per_atom": 33, "magnetic_order": "none"}, "run_times": {"this_property": ["Our DFT code, r²SCAN single point with Bader charges (6 atoms, 588 k-points): 16 s on 4 vCPUs (AMD EPYC)."]}}